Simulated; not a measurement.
{"formula": "Y2MgCu3Ge4", "space_group": "P-4m2", "property": "relaxed structure and formation energy", "method": {"name": "r²SCAN", "program": "dft", "known_error": "On alloys and other crystals with few anions or none in our tests, it missed measured formation enthalpies by 0.05 eV per atom and volumes by 1.5% on average. Its competing phases and elements may have used any of our builds. Put on one zero, their energies agreed within 0.13 meV per atom in nine of ten, but about one magnetic run in fifty ended in another state."}, "notes": ["A learned potential took the relaxation's first steps, and DFT finished it. No distortion of lower symmetry was looked for, except any that an order of spins or orbitals brings, so the crystal may be unstable against one.", "The hull is built from a list of measured and predicted phases of these elements, in the same method. Most of those were relaxed by a learned potential and then loosely by DFT, which in a few left the potential's cell as it was.", "In our tests the cohesive energies of 22 transition metals missed by 0.4 eV per atom on average, and a compound carries its elements' errors in proportion.", "The states at the Fermi level are averaged over about 0.1 eV.", "A label such as Cu1 counts that element's sites, in the structure's order.", "The formation energy is relative to hcp Y (ferromagnetic in r²SCAN, unlike the real metal; the moments lower that metal by about 40 meV per Y atom), hcp Mg, fcc Cu and diamond Ge.", "Our list of phases has no other structure of this formula, so none was compared."], "values": {"formation_energy_eV_per_atom": -0.506, "energy_above_hull_meV_per_atom": 65, "cohesive_energy_eV_per_atom": 4.22, "band_gap_eV": 0.0, "states_at_fermi_level_per_eV_per_atom": 0.25, "unenhanced_sommerfeld_coefficient_mJ_per_K2_per_mol_of_atoms": 0.6, "density_g_per_cm3": 6.41, "volume_Å3_per_atom": 17.69, "magnetic_order": "none", "dimensions_of_bonding": 3, "is_polar": false, "nearest_neighbours_Å": {"Cu–Ge": 2.34, "Mg–Ge": 2.59, "Y–Ge": 3.11}, "neighbours": {"Y": "8 Ge (4 at 3.11 and 4 at 3.28 Å), 6 Cu (4 at 3.11 and 2 at 3.44 Å) and 2 Mg at 3.44 Å", "Mg": "4 Ge at 2.59 Å, 4 Cu at 2.88 Å and 4 Y at 3.44 Å", "Cu1": "4 Ge at 2.59 Å, 4 Mg at 2.88 Å and 4 Y at 3.44 Å", "Cu2": "5 Ge (1 at 2.34 and 4 at 2.47 Å) and 4 Y at 3.11 Å", "Ge1 and Ge2": "4 Cu at 2.47 Å, 4 Ge at 2.88 Å and 4 Y at 3.28 Å [distorted cuboctahedron]", "Ge3": "3 Cu (1 at 2.34 and 2 at 2.59 Å), 2 Mg at 2.59 Å and 4 Y at 3.11 Å"}, "lowest_mixture_of_other_formulas": [{"formula": "YCu2Ge2", "space_group": "I4/mmm", "share_of_atoms": 0.625, "formation_energy_eV_per_atom": -0.552, "structure_is_from": "the Materials Project"}, {"formula": "Y3Cu2Ge4", "space_group": "C2/m", "share_of_atoms": 0.225, "formation_energy_eV_per_atom": -0.77, "structure_is_from": "Alexandria"}, {"formula": "Mg2Ge", "space_group": "Fm-3m", "share_of_atoms": 0.15, "formation_energy_eV_per_atom": -0.351, "structure_is_from": "the Materials Project"}], "energy_above_that_mixture_meV_per_atom": 65}, "structure": {"cell": {"a": 4.068, "c": 10.688}, "sites": [["Y", "2g", 0, 0.5, 0.2595], ["Mg", "1a", 0, 0, 0], ["Cu", "1b", 0.5, 0.5, 0], ["Cu", "2g", 0, 0.5, 0.6307], ["Ge", "1c", 0.5, 0.5, 0.5], ["Ge", "1d", 0, 0, 0.5], ["Ge", "2g", 0, 0.5, 0.85]], "relaxed_in": "r²SCAN", "before_relaxation": {"source": "a calculated one from the Alexandria database", "space_group": "P-4m2", "cell": {"a": 4.091, "c": 10.811}, "sites": [["Y", "2g", 0, 0.5, 0.2588], ["Mg", "1a", 0, 0, 0], ["Cu", "1b", 0.5, 0.5, 0], ["Cu", "2g", 0, 0.5, 0.6319], ["Ge", "1c", 0.5, 0.5, 0.5], ["Ge", "1d", 0, 0, 0.5], ["Ge", "2g", 0, 0.5, 0.8504]]}}, "notes_on_the_results": {"notes": ["No lower state came from starting with parallel spins."]}, "run_times": {"relaxation_and_ground_state": ["The learned potential PET-MAD, first guess at the structure, which DFT may not use (10 atoms): 23 s on 4 vCPUs (AMD EPYC).", "r²SCAN single point, 5 runs (10 atoms): from 11 s (196 k-points, light settings) to 22 s (486 k-points) on 4 vCPUs (AMD EPYC), summing to 87 s.", "r²SCAN relaxation (10 atoms, 256 k-points, 4 steps): 10 s on 16 vCPUs (AMD EPYC).", "r²SCAN single point with band energies (10 atoms, 256 k-points, bands at 126 k-points): 13 s on 16 vCPUs (AMD EPYC).", "Together these used 13 vCPU-minutes."]}}